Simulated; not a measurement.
{"step": "SiClCH3* → CH3* + SiCl*", "face": "Mo₅Si₃(110)", "about": "Part of a network of reactions for the thermal atomic layer deposition of Mo5Si3 on itself. The slab was cut from the crystal at rev-vdW-DF2's lattice (a = 9.661, c = 4.905 Å), and is 6.8 Å thick, with its lowest 39% of atoms held and Si outermost. In rev-vdW-DF2 it had the lowest surface energy of 18 endings of 3 low-index faces that aren't polar, each in its smallest cell, at chemical potentials midway between those of the film's equilibria with its two neighbouring solids. In rev-vdW-DF2's tests of this slab with Cl, CO and an adatom, a finer k-mesh than the energies' moved an energy of adsorption by up to 0.01 eV (0.7%), a wider cell (where the site was the same) by 0.010 eV (0.5%), and more held layers by 0.11 eV (5.8%), where the percentages are of those energies' mean size.", "method": "Plane-wave PAW DFT in our DFT code. rev-vdW-DF2 made the structures and vibrations, from starts that learned potentials proposed, and r²SCAN+rVV10, optB88-vdW and RPBE are single points on those structures. optB88-vdW is close kin to rev-vdW-DF2, so their agreement shows little, and RPBE has no dispersion, so it binds large fragments too weakly. A star marks what is adsorbed. Each fragment is alone in its cell on a clean face, where a film that grows is crowded and rough. Energies are electronic, with no zero-point energy unless they say so. The slab is Mo30Si24, with its lowest 21 atoms held, in a cell of 1.01 nm² by 22.5 Å, with a dipole correction. Its k-mesh is 2×2 shifted for structures and 3×3 for energies, which are extrapolated from a Gaussian smearing of 0.2 eV. Each energy had a search for lower electronic states. rev-vdW-DF2's also tested for a magnet, and the other methods have spin only where it found one. Wavenumbers are with the slab held still, so by the reduced mass the stretch of a bond to one of its atoms is too low, by up to about half where that atom is much the lighter. Reactants and products are each at their lowest found, and apart, from runs that aren't among those timed here. Atoms count as bonded within 1.22 times the sum of their covalent radii plus 0.1 Å, and hollows of different stacking aren't told apart.", "search": "The learned potential PET-MAD began 18 scans and 40 guesses with the bonds half made, and refined the lowest, which it also tried at 24 other places. Another learned potential climbed from 32 copies of the lowest tops. DFT tried 4 of the lowest paths, and a lower one may exist. Moves between sites and conformers are taken to be faster than the step. One calculator jumped between all these structures, which is the likely cause of any warning on its trajectory's energy.", "known_errors": ["Against 15 barriers of small molecules on Ru, Rh, Ir and NiAl, derived from measurements (three are those of functionals that match molecular beams, one of them RPBE), the mean absolute error was 0.41 eV (46% of the mean size) in rev-vdW-DF2, 0.50 (55%) in r²SCAN+rVV10, 0.35 (39%) in optB88-vdW and 0.16 (18%) in RPBE. On average rev-vdW-DF2 put the 7 from the gas 0.56 eV (77%) too low, the 5 splittings on the surface 0.29 eV (31%) too low and the 3 recombinations 0.28 eV (22%) too high. In rev-vdW-DF2, 29 differences between them of over 0.2 eV (0.87 on average) were 58% off, and 86% had the right sign. So rev-vdW-DF2 missed our pass mark (0.2 eV and 25%, with differences under 50% off and 85% right in sign). RPBE met it. Trends between faces are barely tested. No measured case had a halogen, a precursor or a large ligand, or was on Mo or a silicide.", "A random 162 steps were searched again on PET-MAD alone, about three times as hard and from another seed. In rev-vdW-DF2 its top was over 0.1 eV lower (about 14% of a typical barrier) in 24, and that much higher in 11. Only 10 of the lower ones were converged saddles that lead to the products, and those were at most 0.5 eV lower.", "As a test of the program alone, VASP made r²SCAN+rVV10 single points on the same structures for 1099 steps of smaller fragments without spin. Its barriers differed from our DFT code's by a mean 0.004 eV (0.6% of their mean size), and by at most 0.03."], "outcome": "The top is a saddle that was converged on DFT's forces, with a negative curvature along its mode. DFT relaxations from its two sides gave the structures before and after it. Those could stop at 0.05 eV/Å, so either may be a shelf and no true minimum.", "top_above_the_reactants_eV": {"rev-vdW-DF2": 1.56, "r²SCAN+rVV10": 1.65, "optB88-vdW": 1.63, "RPBE": 1.66, "range": "0.10 eV, 6% of their mean size (0.09 eV without RPBE)"}, "reaction_energy_eV": {"rev-vdW-DF2": 0.3, "r²SCAN+rVV10": 0.29, "optB88-vdW": 0.37, "RPBE": 0.41, "range": "0.12 eV, 35% of their mean size (0.08 eV without RPBE)", "signs": "agree"}, "rates": {"about": "By transition-state theory, at kT/h over the highest in free energy of the top and the two sides, with no tunnelling, diffusion or count of equivalent paths. Where two fragments meet, a constant is per site, and is to be multiplied by both coverages. The adsorbate's atoms vibrate harmonically on a rigid slab, with imaginary modes and those under 50 cm⁻¹ raised to that, which understates the entropy of what is loosely bound.", "°C": [200, 300, 400], "forward": {"rev-vdW-DF2_zero_point_change_to_the_top_eV": -0.05, "rev-vdW-DF2_prefactor_over_the_top_at_300_°C_per_s": "4.1e+12", "log10_rate_constant_per_s": {"rev-vdW-DF2": [-3.5, -0.7, 1.3], "r²SCAN+rVV10": [-4.4, -1.4, 0.7], "optB88-vdW": [-4.3, -1.3, 0.8], "RPBE": [-4.6, -1.5, 0.6], "range": [1.1, 0.8, 0.7], "range_without_RPBE": [0.9, 0.7, 0.6]}}, "backward": {"rev-vdW-DF2_zero_point_change_to_the_top_eV": -0.03, "rev-vdW-DF2_prefactor_over_the_top_at_300_°C_per_s": "1.5e+13", "log10_rate_constant_per_s": {"rev-vdW-DF2": [0.0, 2.3, 4.0], "r²SCAN+rVV10": [-1.1, 1.4, 3.2], "optB88-vdW": [0.0, 2.3, 4.0], "RPBE": [0.1, 2.5, 4.1], "range": [1.2, 1.1, 0.9], "range_without_RPBE": [1.1, 0.9, 0.8]}}}, "in_rev-vdW-DF2": {"apart": {"SiClCH3*": "Si to 2 Mo", "CH3*": "C to 2 Mo; H to 1 Mo", "SiCl*": "Si to 2 Mo and 1 Si"}, "along_the_path": {"before": {"eV_against_the_top_on_the_structures_mesh": -1.51, "parting_C1–Si5_Å": 1.88, "bonded": "Si to 2 Mo"}, "top": {"eV_against_the_top_on_the_structures_mesh": 0.0, "parting_C1–Si5_Å": 2.27, "bonded": "C to 1 Si; Si to 2 Mo and 1 Si"}, "after": {"eV_against_the_top_on_the_structures_mesh": -0.65, "parting_C1–Si5_Å": 3.45, "bonded": "C to 1 Si; Si to 2 Mo and 1 Si"}}, "at_the_top": {"bonds_to_the_slab_Å": {"C1–Si(s)": [2.17], "Si5–Mo(s)": [2.42, 2.42], "Si5–Si(s)": [2.67]}, "own_bonds_Å": {"C1–H2": 1.1, "C1–H3": 1.11, "C1–H4": 1.1, "C1–Si5": 2.27, "Si5–Cl6": 2.08}, "bader_charge_e": -0.43, "bader_charges_e": {"C1": -0.71, "H2": 0.04, "H3": 0.04, "H4": 0.06, "Si5": 0.86, "Cl6": -0.73}, "work_function_eV": {"clean": 4.92, "with_it": 4.84}, "d_band_centre_of_the_bonded_atoms_when_clean_eV": -0.32, "largest_move_of_a_slab_atom_Å": 0.23, "wavenumbers_cm-1": "316i 35i 67 88 149 176 261 263 321 537 565 681 1173 1337 1387 2888 2950 2989", "structure_Å": "C1 0.00 0.00 1.49; H2 -0.75 -0.60 2.02; H3 0.37 0.84 2.10; H4 0.88 -0.66 1.40; Si5 -1.62 1.51 0.99; Cl6 -2.08 1.89 2.99; Si(s) -0.10 0.09 -0.67; Mo(s) -0.95 2.84 -0.92; Mo(s) -2.90 0.73 -0.92"}}, "run_times": ["a search for a fragment's poses with the learned potential PET-MAD (60 atoms): 389 s on 16 vCPUs (AMD EPYC).", "a search for a step's saddles with the learned potential PET-MAD (60 atoms): 1,379 s on 16 vCPUs (Intel Xeon).", "rev-vdW-DF2 search for a saddle and its ends in our DFT code, with the learned potential PET-MAD choosing the steps, 2 runs (60 atoms): 851 to 1,137 s each on 16 vCPUs (Intel Xeon).", "rev-vdW-DF2 relaxation of a slab in our DFT code (54 atoms): 20 s on 16 vCPUs (AMD EPYC).", "rev-vdW-DF2 single point on a slab in our DFT code, with a search for lower electronic states, 3 runs (54 to 60 atoms): 14 to 136 s each on 16 vCPUs (AMD EPYC, Intel Xeon).", "r²SCAN+rVV10 single point on a slab in our DFT code, with a search for lower electronic states, 2 runs (54 to 60 atoms): 80 to 105 s each on 16 vCPUs (AMD EPYC, Intel Xeon).", "optB88-vdW single point on a slab in our DFT code, with a search for lower electronic states, 2 runs (54 to 60 atoms): 19 to 36 s each on 16 vCPUs (AMD EPYC).", "RPBE single point on a slab in our DFT code, with a search for lower electronic states, 2 runs (54 to 60 atoms): 16 to 30 s each on 16 vCPUs (AMD EPYC).", "searches for saddles and their ends with a learned potential, and not DFT (60 atoms): 41 s on one shared H100.", "rev-vdW-DF2 force constants of an adsorbate by finite differences in our DFT code (60 atoms): 598 s on 16 vCPUs (Intel Xeon)."]}